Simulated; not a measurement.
{"formula": "InGaO3", "space_group": "R-3", "property": "quasiparticle band gap", "method": {"name": "G₀W₀ from r²SCAN, without phonons or spin–orbit coupling, but for the values that name the coupling", "program": "dft", "known_error": "In our tests on 25 oxides such as SnO₂, CaO and LaAlO₃, G₀W₀ from r²SCAN missed 12 measured band gaps by 0.4 eV on average, either way, and lay 0.3 above 13 edges of absorption."}, "notes": ["For the gap with spin–orbit coupling, each band edge is moved as the coupling moves it in r²SCAN.", "Excitons absorb light below this gap: by some tens of meV in a covalent semiconductor, by up to several tenths of an eV in an oxide, and by 1 to 4 eV where molecular ions or separate groups, such as NO₂⁻ or VO₄³⁻, hold them.", "The DFT code gives the quasiparticle levels, and our own scripts extrapolate them in plane waves and k-points and interpolate them onto a denser mesh of k-points.", "Coordinates of k are in the reciprocal axes of the conventional cell."], "values": {"band_gap_eV": 3.79, "gap_type": "indirect", "valence_top_at": "near k = (0.35, −0.14, 0.03)", "conduction_bottom_at": "Γ", "least_direct_gap_eV": 3.99, "least_direct_gap_at": "Γ", "numerical_error_eV": 0.07, "quasiparticle_weight_at_valence_top": 0.77, "quasiparticle_weight_at_conduction_bottom": 0.84, "gap_between_the_same_states_in_r²SCAN_eV": 2.43, "gap_between_the_same_states_with_bare_exchange_eV": 11.4, "band_gap_with_spin_orbit_eV": 3.79, "least_direct_gap_with_spin_orbit_eV": 3.99}, "measured": ["Measured on GaInO3 (β-Ga2O3 type, C2/m): band gap 3.3 eV (approximate)."], "structure": {"cell": {"a": 5.226, "c": 14.113}, "sites": [["In", "6c", 0, 0, 0.1382], ["Ga", "6c", 0, 0, 0.3504], ["O", "18f", 0.0223, 0.3797, 0.9216]], "relaxed_in": "r²SCAN", "starting_structure": "a calculated one from the Alexandria database"}, "ground_state": {"method": "r²SCAN", "program": "dft", "energy_above_hull_meV_per_atom": 44, "band_gap_eV": 2.43, "magnetic_order": "none"}, "notes_on_the_results": {"notes": ["On 64 k-points, with the screening and the empty bands cut off at 100 eV, G₀W₀'s gap is an unconverged 3.42 eV. Extrapolating the mesh, from 27 and 64 points, changes that by 0.00 eV. Extrapolating the basis, by runs with harder PAW files and cutoffs of up to 260 eV on a coarser mesh, and by a remainder that is fitted to higher cutoffs in small cells, changes it by +0.36 eV. An edge lies between the mesh's points, where the correction is interpolated. The numerical error is about ±0.07 eV, mostly from the basis.", "Spin–orbit coupling changes r²SCAN's gap by under 0.02 eV.", "The remaining notes are on the crystal's structure and ground state.", "The crystal lies 44 meV per atom above another structure of this formula, a measured one (COD 4031807) in space group P6_3/mmc."]}, "run_times": {"this_property": ["G₀W₀@r²SCAN quasiparticle energies with their ground state, 6 runs (10 atoms): from 6 s (4 k-points, 297 bands, 100 eV screening cutoff) to 34 s (4×4×4 k-mesh, 297 bands, 100 eV screening cutoff) on 4 vCPUs (AMD EPYC), summing to 93 s.", "r²SCAN single point with band energies, 2 runs (10 atoms, 98 k-points): 6 s (bands at 13 k-points) and 6 s (bands at 2 k-points) on 4 vCPUs (AMD EPYC).", "r²SCAN+SOC single point with band energies (10 atoms, 98 k-points, with a search for the band edges over many further k-points): 10 s on 16 vCPUs (AMD EPYC).", "Together these used 9.7 vCPU-minutes."]}}